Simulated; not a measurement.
{"formula": "InAlO3", "space_group": "P6_3/mmc", "property": "relaxed structure and formation energy", "method": {"name": "r²SCAN", "program": "dft", "known_error": "On oxides and halides in our tests, it missed measured formation enthalpies by 0.07 eV per atom and volumes by 1% on average. Its competing phases and elements may have used one too. Put on one zero, their energies agreed within 0.13 meV per atom in nine of ten, but about one magnetic run in fifty ended in another state."}, "notes": ["A learned potential took the relaxation's first steps, and DFT finished it. No distortion of lower symmetry was looked for, except any that an order of spins or orbitals brings, so the crystal may be unstable against one.", "The hull is built from a list of measured and predicted phases of these elements, in the same method. Most of those were relaxed by a learned potential and then loosely by DFT, which in a few left the potential's cell as it was.", "A label such as O1 counts that element's sites, in the structure's order.", "The formation energy is relative to tetragonal In, fcc Al and O₂ molecules.", "The relaxed crystal is itself among the listed phases, one from the Materials Project.", "The gap in r²SCAN is typically 20 to 30% too narrow, by our tests."], "values": {"formation_energy_eV_per_atom": -2.548, "energy_above_hull_meV_per_atom": 32, "cohesive_energy_eV_per_atom": 5.45, "band_gap_eV": 3.04, "gap_is_direct": false, "least_direct_gap_eV": 3.35, "density_g_per_cm3": 5.8, "volume_Å3_per_atom": 10.87, "magnetic_order": "none", "dimensions_of_bonding": 3, "is_polar": false, "nearest_neighbours_Å": {"Al–O": 1.88, "In–O": 2.17}, "neighbours": {"In": "6 O at 2.17 Å [InO₆ octahedron, angles 83 to 97°]", "Al": "5 O at 1.88 Å [AlO₅ trigonal bipyramid]", "O1": "3 Al at 1.88 Å", "O2": "1 Al at 1.88 Å and 3 In at 2.17 Å"}, "shortest_distances_of_other_pairs_Å": {"In–In": 3.25, "Al–Al": 3.25, "In–Al": 3.51}, "lowest_mixture_of_other_formulas": [{"formula": "Al2O3", "space_group": "R-3c", "share_of_atoms": 0.5, "formation_energy_eV_per_atom": -3.308, "structure_is_from": "the Materials Project"}, {"formula": "In2O3", "space_group": "Ia-3", "share_of_atoms": 0.5, "formation_energy_eV_per_atom": -1.851, "structure_is_from": "the Materials Project"}], "energy_above_that_mixture_meV_per_atom": 32}, "structure": {"cell": {"a": 3.251, "c": 11.871}, "sites": [["In", "2a", 0, 0, 0], ["Al", "2c", "1/3", "2/3", 0.25], ["O", "2b", 0, 0, 0.25], ["O", "4f", "1/3", "2/3", 0.0917]], "relaxed_in": "r²SCAN", "before_relaxation": {"source": "a calculated one from the Materials Project", "space_group": "P6_3/mmc", "cell": {"a": 3.284, "c": 12.023}, "sites": [["In", "2a", 0, 0, 0], ["Al", "2c", "1/3", "2/3", 0.25], ["O", "2b", 0, 0, 0.25], ["O", "4f", "1/3", "2/3", 0.0922]]}}, "notes_on_the_results": {"notes": ["Through its 6 O, In shares edges with 6 In, and corners with 6 Al. Through its 5 O, Al shares corners with 6 In and 6 Al (Al–O–Al 120°).", "An estimate puts this formula's other structure higher. It rests on a stored DFT result in the DFT code's r²SCAN+rVV10, shifted by a fit to the scale of the DFT code's r²SCAN. Only the shift depends on a structure that a learned potential relaxed. The nearest is in space group Pnma, and is estimated to lie about 10 meV per atom higher.", "No moments survive from a start with parallel spins.", "The band gap is indirect, from a point near k = (0.25, 0, 0) to Γ. The least direct gap lies at Γ. Here k is in the reciprocal axes of the conventional cell."]}, "run_times": {"relaxation_and_ground_state": ["r²SCAN single point, 2 runs (10 atoms): 7 s (576 k-points) and 10 s (98 k-points, spin-polarised) on 4 vCPUs (Intel Xeon).", "r²SCAN relaxation (10 atoms, 98 k-points, 5 steps): 8 s on 4 vCPUs (Intel Xeon Platinum 8175M).", "r²SCAN single point with band energies, 2 runs (10 atoms, 98 k-points): 3 s (bands at 13 k-points) and 10 s (bands at 79 k-points) on 4 vCPUs.", "Together these used 2.5 vCPU-minutes."]}}